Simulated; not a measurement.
{"title": "HCl splitting its H–Cl bond, from starts over Si and N, on bare β-Si₃N₄(0001)", "sort": "an etchant's dissociation", "process": "chemical etching, by neutral molecules or atoms in a vacuum, with no ions, light or solvent", "equation": "the surface + HCl(g) → Cl (on 1 Si) + H (on 1 N)", "notation": "A star marks an atom that is bound to the rest of the solid, a dot a dangling bond, and (g) one molecule or atom in the gas.", "surface": "bare β-Si₃N₄(0001).", "molecules": ["HCl, hydrogen chloride"], "series": [{"series": "A molecule parts over two of the surface's atoms (the proton's relay: none; the surface: bare β-Si₃N₄(0001); the atoms to which its halves are drawn: Si and N)", "what_changes": "the etchant", "here": "HCl"}, {"series": "A molecule parts over two of the surface's atoms (the etchant: HCl; the proton's relay: none; the atoms to which its halves are drawn: a cation and N)", "what_changes": "the surface and its site", "here": "bare β-Si₃N₄(0001); Si and N"}], "method": {"slab": "The slab was cut from the bulk crystal, with five atomic planes. Its lowest layers are held at the bulk's places, and their cut bonds are capped with H. Its top was annealed with the learned potential PET-MAD-S 1.6, and r²SCAN+rVV10 then chose among several forms. For this record DFT relaxed all but the 60 held atoms of the slab's 123 (Si₄₅N₆₀H₁₈), in a periodic cell of 13.16 by 13.16 Å at 120° (1.50 nm²) that is 22.5 Å high. The cell's sides and the held atoms' places were set beforehand, with our DFT code, another plane-wave PAW code.", "dft": "Plane-wave PAW DFT in VASP 6.6.1, with a cutoff of 500 eV, the Γ point alone, Gaussian smearing of 0.01 eV and a dipole correction. Each gas is one molecule in a box, at the same cutoff. The PAW datasets are VASP's Cl_h, H_GW, N_GW_new and Si, whose projectors are applied in real space on slabs. Structures were converged on r²SCAN+rVV10's own forces, to 0.03 eV/Å unless a doubt says otherwise, by our optimiser, in which a learned potential only chooses the next point. Each energy is then a single point from a fresh start, with its total moment held at a whole number. Where a closed shell on a slab had orbitals that polarise easily, or a narrow gap, a start with opposed moments was tried too, and a triplet if that won, if the gap was narrow or, in r²SCAN+rVV10, if one atom had filled and empty levels close together. A molecule with a small gap was tried at other total moments. Other methods began from r²SCAN+rVV10's moments, and on a slab kept an open shell's total. The lowest state is given, and that search can miss a lower one. The values in HSE06-D3(BJ), rev-vdW-DF2 and RPBE are such single points on r²SCAN+rVV10's structures, and not those methods' own minima or saddles. RPBE has no dispersion term, so can put a state that dispersion binds, as it does a large adsorbed molecule, far too high. Short launches in RPBE start each run, seed its spins, and print the charges of r²SCAN+rVV10's orbitals, which they then hold still. Their energies and forces, of which VASP can warn, aren't used. HSE06's exact exchange is on VASP's coarser grid (PRECFOCK = Fast), which by an estimate puts about 1% of such cases off by 0.02 to 0.05 eV, or over 10% of a small value.", "search": "Paths were searched with the potential PET-MAD (PET-MAD-S 1.6, learned from r²SCAN without spin), with D3(BJ) added. From 10 choices of reacting atoms it relaxed 102 poses with the bonds half made, tried to climb from 11 of them to saddles, and drove the bonds from 10 other starts, and found 11 paths, repeats included. The choices were of these sorts: over two bonded atoms; over two atoms that aren't bonded. One of the lowest paths was then tried in DFT. A lower path, or another reaction altogether, may exist. Any barrier between the gas and the path's start wasn't searched for in DFT. Beside those counts, a second search from 28 new starts, with another learned potential, offered DFT one further path.", "zero_point_terms": "They are harmonic, from the vibrations of 7 atoms at and around the reacting bonds, with all the others held. DFT's are from central differences of 0.03 Å, which soften the turning of an X–H, so that a free H₂'s or HF's reads up to about 200i cm⁻¹. "}, "known_errors": ["This sort of step hasn't been checked against measurements. Where 17 saddles from the same search were set against experiments, mostly for small molecules on silicon and metals, r²SCAN+rVV10's energy from the gas was off by 0.38 eV on average (70% of their mean size), and too low in 16. These checks, and any counts of repeated searches, are from calculations in our DFT code, another code. The quickest 26 of 28 steps that were searched afresh in both codes had the same sort of outcome, though in one a search found only a part of the path. Their r²SCAN+rVV10 barriers and other energies differed by a mean 0.018 eV (under 2%), and by at most 0.05 eV but for two reaction energies (0.13 and 0.28 eV), whose searches probably found different products. The other 2 weren't compared.", "In a random 44 steps with a whole barrier, a harder search from another seed moved that by a mean 0.04 eV (3%), and lowered no highest saddle by over 0.05 eV, but in two it found only a barrier 0.3 or 0.5 eV (5 or 48%) higher. Of eight with a partial or stray path, it lowered one by 1.05 eV (75% of those barriers' mean). Of 11 with no barrier, it gave a saddle in one. ", "Energies are electronic ones, extrapolated to no smearing, with no zero-point, thermal or entropy terms and no spin–orbit coupling. They hold for this slab and coverage, and the slab's size wasn't varied for this case."], "doubts": ["This is the cleaved face, whose threefold Si and twofold N atoms have states in the gap. The crystal's own narrow channels run straight through the slab, to its held back."], "reacting_bonds": {"mechanism_searched": "The molecule's Cl is drawn towards Si, but may end elsewhere. Its H is drawn towards N, but may end elsewhere.", "site_and_mechanism": "over two bonded atoms", "bonds_to_break": ["Cl124–H125"], "pairs_that_the_search_drew_together": ["Si85–Cl124", "N99–H125"]}, "outcome": "No barrier was found along this path. DFT followed it downhill to the reacted state. It starts 0.22 eV below the reactants apart, with the gas's nearest atom 2.6 Å from one of the surface's. The gas can also stay whole, as the adsorbed complex, and the barrier from that is unknown.", "values": [{"quantity": "barrier from the path's start to its end", "definition": "No saddle was found, in r²SCAN+rVV10. The other methods didn't test that.", "eV": {"r²SCAN+rVV10": 0.0}}, {"quantity": "adsorption energy", "definition": "The energy of the adsorbed complex less that of the reactants apart. It's negative where the gas binds, before it reacts. Only places near the reacting sites were searched.", "eV": {"r²SCAN+rVV10": -0.78, "HSE06-D3(BJ)": -0.8, "rev-vdW-DF2": -0.7, "RPBE": -0.19}, "agreement": "The slab's 3 methods with dispersion agree on the sign, and span 0.10 eV, or 13% of r²SCAN+rVV10's value. RPBE, without dispersion, has the same sign as r²SCAN+rVV10.", "zero_point_term_to_add_eV": {"r²SCAN+rVV10": 0.08}}, {"quantity": "reaction energy", "definition": "The energy of the path's end less that of the reactants apart. It's negative where the step releases energy. The product is the minimum in which this path ends, and may not be the lowest.", "eV": {"r²SCAN+rVV10": -3.65, "HSE06-D3(BJ)": -3.72, "rev-vdW-DF2": -3.39, "RPBE": -2.89}, "agreement": "The slab's 3 methods with dispersion agree on the sign, and span 0.33 eV, or 9% of r²SCAN+rVV10's value. RPBE, without dispersion, has the same sign as r²SCAN+rVV10.", "zero_point_term_to_add_eV": {"r²SCAN+rVV10": 0.17}}], "notes": ["A separate search over sites and conformers found no product of this equation alone that lies more than 0.05 eV below this path's."], "states": {"about": "All of these are r²SCAN+rVV10's, unless a key names another method. An atom's number is its place in the cell, and a bonded neighbour is any atom within about 1.3 times the sum of the covalent radii, which at a saddle can be a mere contact. Energies count from the surface before the step, with any arriving gas far away. Stiff vibrations are the harmonic ones above 1300 cm⁻¹, of the atoms around the reacting bonds alone. A slab's gap and edges are those of the whole thin slab at its k-points, surface states and underside included, so they aren't the material's own. Where a molecule has no bound empty level, its LUMO is a state of its box. The dipole is the whole cell's, and is positive where its positive end is on top. Bader's charges are from VASP's smooth valence density, in basins that critic2 found, and in tests lay up to 0.23 e from those of our DFT code (about 6% of Si's, and 10% of H's). ", "in_order": [{"state": "the surface before the step", "is": "a minimum", "bonded_neighbours_Å": {"Si85": "N99 1.60, N79 1.70, N94 1.74", "N99": "Si85 1.60, Si72 1.68"}, "bader_charges_e": {"Si85": 2.91, "N99": -2.15}, "gap_eV": {"r²SCAN+rVV10": 2.87, "HSE06-D3(BJ)": 3.77}, "band_edges_from_the_vacuum_eV": {"r²SCAN+rVV10": {"highest_filled": -6.21, "lowest_empty": -3.33}, "HSE06-D3(BJ)": {"highest_filled": -6.76, "lowest_empty": -2.99}}, "dipole_e_Å": -1.15}, {"state": "the arriving gas", "is": "a molecule of HCl", "lengths_Å": {"Cl124–H125": 1.28}, "stiff_vibrations_per_cm": [2979], "bonded_neighbours_Å": {"Cl124": "H125 1.28", "H125": "Cl124 1.28"}, "bader_charges_e": {"Cl124": -0.3, "H125": 0.3}, "homo_lumo_gap_eV": {"r²SCAN+rVV10": 7.79, "HSE06-D3(BJ)": 8.3}}, {"state": "the adsorbed complex", "is": "a minimum off the path, the lowest that was found with the gas whole, which may lie at another site", "energy_eV": -0.78, "lengths_Å": {"Cl124–H125": 1.3, "Cl124–Si85": 2.35, "Cl124–N103": 2.74}, "stiff_vibrations_per_cm": [2794], "bonded_neighbours_Å": {"Si85": "N99 1.61, N79 1.72, N94 1.78, Cl124 2.35", "N103": "Si93 1.60, Si67 1.69", "Cl124": "H125 1.30, Si85 2.35", "H125": "Cl124 1.30"}, "bader_charges_e": {"Si85": 2.97, "N103": -2.15, "Cl124": -0.27, "H125": 0.3, "sum over the atoms from the gas": 0.03}, "gap_eV": {"r²SCAN+rVV10": 2.76, "HSE06-D3(BJ)": 3.67}, "dipole_e_Å": -0.66}, {"state": "the path's start", "is": "no minimum, but the point from which DFT's free relaxation began, as the potential's search placed it", "energy_eV": -0.22, "lengths_Å": {"Cl124–H125": 1.28, "Si85–Cl124": 3.94, "N99–H125": 2.61}}, {"state": "the path's end", "is": "a minimum", "energy_eV": -3.65, "lengths_Å": {"Cl124–H125": 3.17, "Si85–Cl124": 2.02, "N99–H125": 1.02}, "stiff_vibrations_per_cm": [3500], "bonded_neighbours_Å": {"Si85": "N99 1.70, N79 1.74, N94 1.79, Cl124 2.02", "N99": "H125 1.02, Si85 1.70, Si72 1.72", "Cl124": "Si85 2.02", "H125": "N99 1.02"}, "bader_charges_e": {"Si85": 3.05, "N99": -2.0, "Cl124": -0.75, "H125": 0.47, "sum over the atoms from the gas": -0.27}, "gap_eV": {"r²SCAN+rVV10": 2.79, "HSE06-D3(BJ)": 3.69}, "dipole_e_Å": -1.11}]}, "structures": {"about": "Positions in Å of the reacting groups and the atoms that hold them, with the vacuum along +z. The minima and saddles are r²SCAN+rVV10's. The slab is periodic in its plane, so two bonded atoms may be printed a cell apart.", "the path's start": "Si72 -1.18 2.40 11.64; N79 2.01 1.44 11.55; Si85 1.33 2.35 12.81; N94 2.19 3.79 13.26; N99 -0.26 2.37 13.05; Cl124 0.38 1.37 16.50; H125 -0.42 1.84 15.61", "the path's end": "Si72 -1.19 2.42 11.57; N79 1.95 1.40 11.62; Si85 1.47 2.19 13.09; N94 2.19 3.82 13.22; N99 -0.22 2.39 12.98; Cl124 1.91 1.32 14.86; H125 -0.69 2.78 13.79"}, "run_times": ["search for the step's paths with the learned potential PET-MAD and D3(BJ) (125 atoms): 1,590 s on 16 vCPUs (AMD EPYC).", "starts for a second search with the learned potential PET-MAD and D3(BJ) (125 atoms): 400 s on 8 vCPUs (AMD EPYC).", "searches for saddles and their ends with a learned potential, and not DFT (125 atoms): 10 s on one shared H100.", "single points on a second search's paths with the learned potential PET-MAD and D3(BJ) (125 atoms): 70 s on 4 vCPUs (AMD EPYC).", "r²SCAN+rVV10 relaxation in VASP, with the learned potential PET-MAD choosing the steps (123 atoms): 461 s on 16 vCPUs (AMD EPYC).", "r²SCAN+rVV10 single point in VASP, after a rough start in RPBE, 6 runs (123 to 125 atoms): 199 to 404 s each on 32 vCPUs (AMD EPYC).", "r²SCAN+rVV10 relaxation of a molecule in VASP, with the learned potential PET-MAD choosing the steps (2 atoms): 57 s on 8 vCPUs (AMD EPYC).", "r²SCAN+rVV10 single point of a molecule in VASP, after a rough start in RPBE (2 atoms): 91 s on 8 vCPUs (AMD EPYC).", "r²SCAN+rVV10 search for saddles and their ends in VASP, with the learned potential PET-MAD choosing the steps (125 atoms): 2,259 s on 32 vCPUs (Intel Xeon).", "r²SCAN+rVV10 relaxation in VASP, with the learned potential PET-MAD choosing the steps, 3 runs (125 atoms): 366 to 434 s each on 32 vCPUs (AMD EPYC).", "search for the lowest product with the learned potential PET-MAD and D3(BJ) (125 atoms): 389 s on 16 vCPUs (AMD EPYC).", "rev-vdW-DF2 single point of a molecule in VASP, after a rough start in RPBE (2 atoms): 48 s on 8 vCPUs (AMD EPYC).", "RPBE single point of a molecule in VASP, after a rough start in RPBE (2 atoms): 26 s on 8 vCPUs (AMD EPYC).", "HSE06-D3(BJ) single point of a molecule in VASP, after a rough start in RPBE (2 atoms): 37 s on 8 vCPUs (AMD EPYC).", "rev-vdW-DF2 single point in VASP, after a rough start in RPBE, 3 runs (123 to 125 atoms): 168 to 191 s each on 16 vCPUs (AMD EPYC).", "RPBE single point in VASP, after a rough start in RPBE, 3 runs (123 to 125 atoms): 127 to 150 s each on 16 vCPUs (AMD EPYC).", "HSE06-D3(BJ) single point in VASP, after a rough start in RPBE, 3 runs (123 to 125 atoms): 423 to 593 s each on 32 vCPUs (AMD EPYC).", "r²SCAN+rVV10 force constants by finite differences in VASP, 3 runs (123 to 125 atoms): 1,475 to 3,172 s each on 32 vCPUs (AMD EPYC, Intel Xeon).", "r²SCAN+rVV10 force constants by finite differences in VASP (2 atoms): 359 s on 8 vCPUs (AMD EPYC)."]}